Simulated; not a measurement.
{"material": "amorphous Co₅₈P₂₅B₁₂Fe₅", "nominal_atomic_percent": {"B": 12.0, "Co": 58.0, "Fe": 5.0, "P": 25.0}, "how_its_cells_were_made": "The learned potential PET-OMat-S 1.0 cooled 4 melts of about 100 atoms (starting temperature 2300 to 2400 K) at 64 to 67 K/ps, with its pressure corrected to DFT's, to 45% of their starting temperature, and then to 300 K in a few ps. VASP, in r²SCAN at one k-point, with collinear spin from a ferromagnetic start, then relaxed each glass's atoms and volume at 0 K. So fast a quench leaves more disorder than a real glass has, and the composition may really crystallise or unmix.", "cell": "Number 2 of 4. One cell's values scatter about the glass's.", "atoms_in_the_cell": {"B": 12, "Co": 59, "Fe": 5, "P": 25}, "structure": {"method": "A learned potential's quench, relaxed in r²SCAN by VASP.", "cubic_cell_side_angstrom": 10.208, "positions_angstrom": {"B": [[8.97, 0.28, 1.33], [0.05, 1.29, 0.43], [5.3, 1.13, 7.6], [3.84, 1.57, 6.69], [5.66, 1.65, 3.52], [5.98, 3.76, 5.66], [5.63, 4.61, 2.65], [3.72, 9.52, 2.44], [7.48, 2.83, 6.09], [4.54, 8.05, 3.01], [6.75, 6.83, 5.59], [9.16, 4.25, 0.78]], "Co": [[6.95, 9.0, 6.14], [8.6, 1.34, 5.3], [0.86, 2.35, 4.62], [5.2, 5.65, 6.86], [2.39, 10.06, 0.96], [7.08, 8.28, 3.77], [1.0, 4.71, 7.87], [3.54, 4.69, 8.86], [9.69, 4.53, 4.31], [5.91, 6.64, 2.22], [1.9, 7.66, 9.63], [5.76, 9.39, 8.54], [2.1, 2.17, 0.75], [6.0, 1.66, 9.48], [7.29, 6.85, 7.75], [4.19, 7.3, 8.83], [6.11, 2.57, 1.75], [5.63, 5.27, 4.47], [2.18, 10.18, 6.8], [2.95, 8.93, 4.34], [6.12, 3.26, 7.59], [9.98, 3.05, 9.65], [5.65, 1.74, 5.57], [0.41, 1.06, 2.36], [1.34, 4.97, 0.15], [3.97, 3.66, 5.96], [0.49, 3.54, 2.04], [7.23, 0.94, 7.36], [0.61, 10.09, 4.67], [0.94, 6.26, 5.72], [4.1, 1.25, 2.29], [4.97, 7.55, 4.86], [9.34, 9.01, 2.65], [1.15, 7.46, 2.11], [3.28, 1.2, 4.73], [9.53, 5.86, 1.84], [9.25, 5.47, 9.4], [9.46, 3.27, 6.61], [8.76, 7.28, 5.62], [8.52, 0.94, 9.58], [0.94, 1.03, 8.79], [3.83, 7.91, 1.11], [9.57, 9.51, 6.71], [4.51, 3.27, 3.67], [7.63, 4.96, 5.98], [3.12, 7.47, 6.42], [2.24, 4.34, 4.03], [5.76, 9.29, 1.8], [7.79, 8.89, 0.23], [3.63, 1.07, 8.7], [7.45, 0.68, 3.1], [7.15, 6.2, 0.1], [4.51, 9.78, 6.34], [5.1, 4.58, 0.72], [3.74, 6.03, 2.89], [7.46, 4.6, 1.89], [9.48, 7.78, 8.55], [2.08, 2.45, 7.01], [7.15, 3.17, 4.02]], "Fe": [[7.33, 3.68, 9.9], [8.55, 2.38, 1.49], [5.2, 9.91, 4.07], [0.19, 9.38, 0.31], [7.82, 5.92, 3.8]], "P": [[9.33, 5.77, 7.2], [2.33, 6.32, 8.0], [3.53, 9.24, 9.52], [10.19, 7.13, 0.26], [7.94, 7.41, 1.9], [9.22, 2.47, 3.54], [1.23, 8.4, 5.83], [8.24, 2.64, 8.23], [3.34, 5.85, 0.57], [5.79, 7.85, 0.09], [1.46, 9.43, 2.79], [1.2, 4.09, 5.85], [0.29, 1.29, 6.52], [1.71, 5.39, 2.26], [3.52, 5.77, 5.11], [1.95, 3.14, 9.04], [2.35, 2.37, 2.99], [6.94, 0.66, 0.91], [0.98, 9.13, 8.36], [8.64, 9.49, 4.64], [5.27, 7.85, 7.05], [8.02, 9.34, 8.29], [4.32, 2.49, 0.4], [10.14, 6.71, 3.85], [5.87, 5.09, 8.84]]}}, "density": {"method": "The volume that VASP's r²SCAN gave after the learned potential's quench.", "known_error": "Against 31 measured amorphous metals it was 3% high on average, and its root-mean-square error in a change was 9%.", "g_per_cm3": 7.28}}